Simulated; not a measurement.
{"step": "MoOCl4* → MoOCl3* + Cl*", "covered_by": "B*, 26 in the cell, or 23.2 a nm²", "face": "Mo(110)", "about": "Part of a network of reactions for the thermal atomic layer deposition of Mo on itself. The slab was cut from the crystal at rev-vdW-DF2's lattice (a = 3.149 Å), and is 6.7 Å thick, with its lowest 50% of atoms held. In rev-vdW-DF2's tests of this slab with Cl, CO and an adatom, a finer k-mesh than the energies' moved an energy of adsorption by up to 0.03 eV (1.5%), a wider cell (where the site was the same) by 0.02 eV (0.8%), and more held layers by 0.02 eV (0.9%), where the percentages are of those energies' mean size. ", "method": "Plane-wave PAW DFT in our DFT code. rev-vdW-DF2 made the structures and vibrations, from starts that learned potentials proposed, and r²SCAN+rVV10, optB88-vdW and RPBE are single points on those structures. optB88-vdW is close kin to rev-vdW-DF2, so their agreement shows little. RPBE has no dispersion, so it binds large fragments too weakly, to the slab and to each other. A star marks what is adsorbed. Energies are electronic, with no zero-point energy unless they say so. PET-MAD ran with D3 dispersion. The slab is Mo64, with its lowest 32 atoms held, in a cell of 1.12 nm² by 27.5 Å, with a dipole correction. Its k-mesh is 2×2 shifted for structures and 3×3 for energies, which are extrapolated from a Gaussian smearing of 0.2 eV. Each energy had a search for lower electronic states. rev-vdW-DF2's also tested for a magnet, and the other methods have spin only where it found one. In a bond or a structure the slab's atoms are marked (s) and the layer's (l), and z is from the slab's highest atom under the layer alone. Atoms count as bonded within 1.22 times the sum of their covalent radii plus 0.1 Å, and hollows of different stacking aren't told apart. Wavenumbers are with the slab held still, so by the reduced mass the stretch of a bond to one of its atoms is too low, by up to about half where that atom is much the lighter. The layer is held still too, so the stretch of a heavy atom's bond to one of its light atoms can be several times too low. The layer serves as the surface. Its atoms stay near their places in the lowest arrangement found in which all touch the slab, and none of the slab's moves by over about 1.8 Å. Each energy is taken against that layer alone. Whatever the equation names is added to the whole layer. Whether such a layer would form, or last at a process's temperature, isn't tested here. Each reactant and product is at its lowest found, in a cell of its own with the whole layer. But MoOCl4* was sought by landing the free molecule, so a lower form may lie behind a barrier. A path may pass through such a form, and the values still count from the given one.", "the_layer_alone_in_rev-vdW-DF2": {"copies_by_their_bonds": {"B to 3 Mo": 22, "B to 4 Mo": 4}, "contacts_of_bonding_length_between_copies": {"B–B": 40}}, "search": "The learned potential PET-MAD began 18 scans and 40 guesses with the bonds half made, and refined the lowest. DFT tried 2 of its lowest paths, and a lower one may exist. Moves between sites are taken to be faster than the step.", "known_errors": ["Against 15 barriers of small molecules on Ru, Rh, Ir and NiAl, derived from measurements (three are those of functionals that match molecular beams, one of them RPBE), the mean absolute error was 0.41 eV (46% of the mean size) in rev-vdW-DF2, 0.50 (55%) in r²SCAN+rVV10, 0.35 (39%) in optB88-vdW and 0.16 (18%) in RPBE. On average rev-vdW-DF2 put the 7 from the gas 0.56 eV (77%) too low, the 5 splittings on the surface 0.29 eV (31%) too low and the 3 recombinations 0.28 eV (22%) too high. In rev-vdW-DF2, 29 differences between them of over 0.2 eV (0.87 on average) were 58% off, and 86% had the right sign. So rev-vdW-DF2 missed our pass mark (0.2 eV and 25%, with differences under 50% off and 85% right in sign). RPBE met it. Trends between faces are barely tested. No measured case had a halogen, a precursor or a large ligand, or was on Mo or a silicide.", "In all 26 whole reactions that were checked against tabulated enthalpies (of metal halides, carbonyls and RuO₄), all four methods put the way from the gaseous precursor to the film too far uphill, by a mean 1.6 to 1.9 eV a molecule (47% to 57% of the mean size). Their spread doesn't show this error, and how it's shared among the steps is unknown.", "That check is of clean faces. Among spectators only two values were checked, water's binding among O on Ru and CO's barrier to burning among O on Rh (with 0.44 of a layer, against the measured 0.5), and the mean absolute error was 0.18 eV (20% of the mean size) in rev-vdW-DF2, 0.33 (37%) in r²SCAN+rVV10, 0.18 (21%) in optB88-vdW and 0.27 (30%) in RPBE. These are too few for a pass.", "A lower arrangement may exist. A fragment that is no step's reactant has seldom had such a start.", "Of 161 random states and tops on covered faces, a search twice as long from another seed found one lower by over 0.1 eV for 29 (18%), by 1.12 eV at most, and only a higher one for 25. It found one for 1 of the 2 that had none.", "In 14 random cases with no spin in the narrower cells, VASP's r²SCAN+rVV10 gave the saddles' heights over their two ends within 0.008 eV of this program's on average (1.0% of their mean size), and 0.04 eV at worst."], "outcome": "The top is a saddle that was converged on DFT's forces, with a negative curvature along its mode. DFT relaxations from its two sides gave the structures before and after it. Those could stop at 0.05 eV/Å, so either may be a shelf and no true minimum.", "top_above_the_reactants_eV": {"covered": {"rev-vdW-DF2": 0.2, "r²SCAN+rVV10": 0.26, "optB88-vdW": 0.21, "RPBE": 0.37, "range": "0.17 eV, 65% of their mean size (0.06 eV without RPBE)"}, "clean": {"rev-vdW-DF2": 0.0, "r²SCAN+rVV10": 0.0, "optB88-vdW": 0.0, "RPBE": 0.0}}, "top_above_the_free_molecule_eV": {"covered": {"rev-vdW-DF2": -1.8, "r²SCAN+rVV10": -2.12, "optB88-vdW": -1.91, "RPBE": -0.31, "range": "1.81 eV, 118% of their mean size (0.32 eV without RPBE)", "signs": "agree"}, "clean": {"rev-vdW-DF2": -6.07, "r²SCAN+rVV10": -6.8, "optB88-vdW": -5.98, "RPBE": -3.89}}, "top_above_the_products_eV": {"covered": {"rev-vdW-DF2": 2.27, "r²SCAN+rVV10": 2.2, "optB88-vdW": 1.93, "RPBE": 1.82, "range": "0.45 eV, 22% of their mean size (0.34 eV without RPBE)"}, "clean": {"rev-vdW-DF2": 1.06, "r²SCAN+rVV10": 1.1, "optB88-vdW": 1.06, "RPBE": 0.88}}, "reaction_energy_eV": {"covered": {"rev-vdW-DF2": -2.07, "r²SCAN+rVV10": -1.95, "optB88-vdW": -1.72, "RPBE": -1.46, "range": "0.61 eV, 34% of their mean size (0.35 eV without RPBE)", "signs": "agree"}, "clean": {"rev-vdW-DF2": -1.06, "r²SCAN+rVV10": -1.11, "optB88-vdW": -1.06, "RPBE": -0.89}}, "rise_of_the_top_from_the_clean_face_eV": {"rev-vdW-DF2": 4.27, "r²SCAN+rVV10": 4.67, "optB88-vdW": 4.07, "RPBE": 3.57, "range": "1.10 eV, 27% of their mean size (0.60 eV without RPBE)", "signs": "agree"}, "rates": {"about": "By transition-state theory, at kT/h over the highest in free energy of the top and the two sides, with no tunnelling, diffusion or count of equivalent paths. Where two fragments meet, a constant is per site, and is to be multiplied by both coverages. The adsorbate's atoms vibrate harmonically on a rigid slab, with imaginary modes and those under 50 cm⁻¹ raised to that, which understates the entropy of what is loosely bound. They leave out the layer's own vibrations and the entropy of its arrangements.", "°C": [200, 300, 400], "forward": {"rev-vdW-DF2_zero_point_change_to_the_top_eV": -0.01, "rev-vdW-DF2_prefactor_over_the_top_at_300_°C_per_s": "1.6e+12", "log10_rate_constant_per_s": {"rev-vdW-DF2": [10.2, 10.5, 10.8], "r²SCAN+rVV10": [9.6, 10.1, 10.4], "optB88-vdW": [10.0, 10.4, 10.7], "RPBE": [8.4, 9.1, 9.5], "range": [1.8, 1.4, 1.3], "range_without_RPBE": [0.6, 0.4, 0.4]}}, "backward": {"rev-vdW-DF2_zero_point_change_to_the_top_eV": -0.05, "rev-vdW-DF2_prefactor_over_the_top_at_300_°C_per_s": "8.6e+13", "log10_rate_constant_per_s": {"rev-vdW-DF2": [-9.8, -5.6, -2.7], "r²SCAN+rVV10": [-9.1, -5.0, -2.2], "optB88-vdW": [-6.2, -2.6, -0.1], "RPBE": [-5.1, -1.7, 0.7], "range": [4.7, 3.9, 3.4], "range_without_RPBE": [3.6, 3.0, 2.6]}}, "from_the_gas": {"about": "Of an ideal gas that is trapped at every collision, and then either leaves or takes this step, on 15 sites a nm².", "collisions_per_site_and_s_at_10_Pa": [5100.0, 4600.0, 4300.0], "log10_chance_per_collision": {"rev-vdW-DF2": [0.0, 0.0, 0.0], "r²SCAN+rVV10": [0.0, 0.0, 0.0], "optB88-vdW": [0.0, 0.0, 0.0], "RPBE": [-2.3, -2.7, -3.0], "range": [2.3, 2.7, 3.0], "range_without_RPBE": [0.0, 0.0, 0.0]}}}, "in_rev-vdW-DF2": {"apart": {"MoOCl4*": "Cl to 1 B; O to 1 B", "MoOCl3*": "Mo to 6 B and 1 Mo; Cl to 1 B (×2); O to 2 B", "Cl*": "Cl to 1 B"}, "along_the_path": {"before": {"eV_against_the_top_on_the_structures_mesh": -0.18, "parting_Mo1–Cl4_Å": 2.63, "bonded": "Cl to 1 B; O to 1 B"}, "top": {"eV_against_the_top_on_the_structures_mesh": 0.0, "parting_Mo1–Cl4_Å": 3.06, "bonded": "Cl to 1 B; O to 1 B"}, "after": {"eV_against_the_top_on_the_structures_mesh": -0.64, "parting_Mo1–Cl4_Å": 4.48, "bonded": "Mo to 4 B; Cl to 1 B; O to 1 B"}}, "at_the_top": {"bonds_to_the_slab_Å": {"Cl4–B(l)": [1.85], "O6–B(l)": [1.38]}, "own_bonds_Å": {"Mo1–Cl2": 2.26, "Mo1–Cl3": 2.26, "Mo1–Cl5": 2.25, "Mo1–O6": 1.89}, "bader_charge_e": -1.15, "bader_charges_e": {"Mo1": 1.89, "Cl2": -0.42, "Cl3": -0.39, "Cl4": -0.59, "Cl5": -0.38, "O6": -1.26}, "work_function_eV": {"the_layer_alone": 5.95, "with_it": 5.95}, "moment_of_the_cell_μB": 1.31, "wavenumbers_cm-1": "49i 26 40 83 84 95 110 116 130 138 161 251 330 353 375 397 415 754", "structure_Å": "Mo1 0.00 0.00 3.99; Cl2 2.09 0.69 4.51; Cl3 -0.42 -1.25 5.83; Cl4 1.29 -2.71 3.40; Cl5 -1.21 1.75 4.72; O6 -1.07 -0.97 2.78; B(l) 1.53 -3.00 1.59; B(l) -1.52 -0.97 1.47"}}, "notes": ["MoOCl4* is bound differently on the clean face (Mo to 4 Mo; Cl to 3 Mo (×2); Cl to 2 Mo; O to 3 Mo), so the two faces' values are of unlike states.", "MoOCl4* is taken as it lands from the gas, with no full bond from its Mo to the slab. A form with one may be much lower, and may be the one in which it lands on another face.", "On the clean face, the saddle's mode hardly changes the reacting Mo–Cl distance, so it's mainly another motion, such as a turn, a slide or an approach to the slab.", "The two faces' tops are bound in unlike ways, so their difference includes a change of path."], "doubts": ["Some of these results are doubtful; see the notes after them."], "notes_on_the_results": {"doubts": ["In rev-vdW-DF2 2 of 5 starts of MoOCl4* didn't stay as they were. The lowest of those became MoOCl3* + Cl*, 0.17 eV below the given state, which may be short-lived.", "In rev-vdW-DF2 2 of 4 starts of MoOCl4* on the clean face didn't stay as they were. The lowest of those became MoOCl2* + 2 Cl*, 1.17 eV below the given state, which may be short-lived.", "On PET-MAD 63 of 64 starts of MoOCl4* on the clean face broke up, so it may split as it lands. Its state is only the lowest that stayed whole.", "In rev-vdW-DF2 1 of 5 starts of MoOCl3* on the clean face didn't stay as they were. The lowest of those became MoOCl2* + Cl*, 0.23 eV below the given state, which may be short-lived.", "On PET-MAD 60 of 64 starts of MoOCl3* on the clean face broke up, so it may split as it lands. Its state is only the lowest that stayed whole."]}, "run_times": ["a search for a fragment's layers with the learned potential PET-MAD (90 atoms): 1,291 s on 16 vCPUs (AMD EPYC).", "anneals by molecular dynamics, and relaxations with a learned potential, and not DFT (90 atoms): 108 s on one shared H100.", "relaxations with a learned potential, and not DFT (90 atoms): 1 s on one shared H100.", "rev-vdW-DF2 relaxation of a slab in our DFT code, 5 runs (90 atoms): 45 to 67 s each on 16 vCPUs (AMD EPYC).", "rev-vdW-DF2 single point on a slab in our DFT code, with a search for lower electronic states, 4 runs (90 to 96 atoms): 60 to 412 s each on 16 vCPUs (AMD EPYC, Intel Xeon).", "a search for a fragment's poses with the learned potential PET-MAD (96 atoms): 953 s on 16 vCPUs (Intel Xeon).", "a search for a step's saddles with the learned potential PET-MAD (96 atoms): 1,827 s on 16 vCPUs (AMD EPYC).", "rev-vdW-DF2 search for a saddle and its ends in our DFT code, with the learned potential PET-MAD choosing the steps (96 atoms): 1,282 s on 16 vCPUs (AMD EPYC).", "r²SCAN+rVV10 single point on a slab in our DFT code, with a search for lower electronic states, 2 runs (90 to 96 atoms): 189 to 1,426 s each on 16 vCPUs (AMD EPYC, Intel Xeon).", "optB88-vdW single point on a slab in our DFT code, with a search for lower electronic states, 2 runs (90 to 96 atoms): 83 to 761 s each on 16 vCPUs (Intel Xeon).", "RPBE single point on a slab in our DFT code, with a search for lower electronic states, 2 runs (90 to 96 atoms): 106 to 434 s each on 16 vCPUs (Intel Xeon).", "rev-vdW-DF2 force constants of an adsorbate by finite differences in our DFT code (96 atoms): 1,109 s on 16 vCPUs (AMD EPYC)."]}